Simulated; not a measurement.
{"fragment": "O2", "formula": "O2", "face": "Ni(111)", "about": "Part of a network of reactions for the thermal atomic layer deposition of Ni on itself. The slab was cut from the crystal at rev-vdW-DF2's lattice (a = 3.497 Å), and is 6.1 Å thick, with its lowest 50% of atoms held. It's a magnet in rev-vdW-DF2, with up to 0.7 μB on an atom, and the learned potentials that proposed its structures take no spin. In rev-vdW-DF2's tests of this slab with Cl, CO and an adatom, a finer k-mesh than the energies' moved an energy of adsorption by up to 0.01 eV (0.8%), a wider cell (where the site was the same) by 0.007 eV (0.4%), and more held layers by 0.01 eV (0.6%), where the percentages are of those energies' mean size. r²SCAN+rVV10 makes the clean slab a stronger magnet than rev-vdW-DF2 does (0.81 μB an atom against 0.65), and can stand apart on it: counted from CH₄ and H₂, it puts a C atom 0.48 eV higher, against at most 0.13 on the pure metals without spin.", "method": "Plane-wave PAW DFT. rev-vdW-DF2 made the structures and vibrations, from starts that learned potentials proposed, and r²SCAN+rVV10, optB88-vdW and RPBE are single points on those structures. optB88-vdW is close kin to rev-vdW-DF2, so their agreement shows little, and RPBE has no dispersion, so it binds large fragments too weakly. A star marks what is adsorbed. Each fragment is alone in its cell on a clean face, where a film that grows is crowded and rough. Energies are electronic, with no zero-point energy unless they say so. The slab is Ni64, with its lowest 32 atoms held, in a cell of 0.85 nm² by 20 Å, with a dipole correction. Its k-mesh is 2×2 shifted for structures and 3×3 shifted for energies, which are extrapolated from a Gaussian smearing of 0.2 eV. Each energy had a search for lower electronic states. rev-vdW-DF2's also tested for a magnet, and the other methods have spin only where it found one. Free molecules and solids were relaxed in rev-vdW-DF2 too, in cells and meshes of their own, and each method has one cutoff for them and the slab. Atoms count as bonded within 1.22 times the sum of their covalent radii plus 0.1 Å, and hollows of different stacking aren't told apart. Wavenumbers are with the slab held still, so by the reduced mass the stretch of a bond to one of its atoms is too low, by up to about half where that atom is much the lighter.", "search": "The learned potential PET-MAD relaxed 40 starts, which were made by bringing the free molecule down onto the face, and as that could put its centre on the slab, 24 more that were docked. It then tried 16 changes to the lowest. Another learned potential relaxed 48 more starts. DFT relaxed 3 of the proposed structures.", "known_errors": ["Against 9 binding energies of H, O and small molecules on Ru, Rh and Ir, derived from measurements, the mean absolute error was 0.33 eV (29% of the mean size) in rev-vdW-DF2, 0.49 (43%) in r²SCAN+rVV10, 0.33 (29%) in optB88-vdW and 0.29 (25%) in RPBE. In rev-vdW-DF2, all of them were too strong. RPBE's error is mostly that of NH₃ and two alkanes, which it binds too weakly or not at all. In rev-vdW-DF2, 7 differences between them of over 0.2 eV (0.61 on average) were 25% off, and 100% had the right sign. So rev-vdW-DF2 missed our pass mark (0.2 eV and 25%, with differences under 50% off and 85% right in sign). Trends between faces are barely tested. No measured case had a halogen, a precursor or a large ligand, or was on Mo or a compound.", "A random 75 early fragments were searched again, about three times as hard and from another seed. In rev-vdW-DF2 that found a state over 0.1 eV lower (3% of a mean formation energy) in 6 of them, by at most 0.8 eV. The larger ones among them had had about 50 to 65 starts on PET-MAD, where later ones have 112."], "first_starts_that_became_something_else_on_PET-MAD": {"2 O*": 16}, "adsorption_energy_eV": {"reaction": "O2(g) → O2*", "unpaired_electrons_in_the_gas": 2, "rev-vdW-DF2": -1.67, "r²SCAN+rVV10": -1.82, "optB88-vdW": -1.73, "RPBE": -0.91, "range": "0.91 eV, 59% of their mean size (0.15 eV without RPBE)", "signs": "agree"}, "formation_energy_eV": {"reaction": "2 H2O(g) → O2* + 2 H2(g)", "rev-vdW-DF2": 3.18, "r²SCAN+rVV10": 3.14, "optB88-vdW": 3.04, "RPBE": 3.82, "range": "0.78 eV, 24% of their mean size (0.14 eV without RPBE)", "signs": "agree"}, "desorption": {"about": "Whole, by detailed balance with an ideal gas, assuming that every collision sticks with no barrier, on 15 sites a nm². It may react sooner. The adsorbate's atoms vibrate harmonically on a rigid slab, with imaginary modes and those under 50 cm⁻¹ raised to that, which understates the entropy of what is loosely bound.", "°C": [200, 300, 400], "rev-vdW-DF2_zero_point_change_on_adsorbing_eV": 0.03, "free_energy_of_adsorption_at_10_Pa_eV": {"rev-vdW-DF2": [-0.47, -0.22, 0.02], "r²SCAN+rVV10": [-0.62, -0.38, -0.13], "optB88-vdW": [-0.52, -0.28, -0.04], "RPBE": [0.3, 0.54, 0.79]}, "log10_rate_constant_per_s": {"rev-vdW-DF2": [-0.8, 2.2, 4.2], "r²SCAN+rVV10": [-2.5, 0.8, 3.1], "optB88-vdW": [-1.4, 1.7, 3.8], "RPBE": [7.3, 8.9, 10.0], "range": [9.8, 8.1, 6.9], "range_without_RPBE": [1.7, 1.4, 1.1]}}, "in_rev-vdW-DF2": {"bonded": "O to 2 Ni; O to 1 Ni", "bonds_to_the_slab_Å": {"O1–Ni(s)": [1.91, 1.91], "O2–Ni(s)": [1.81]}, "own_bonds_Å": {"O1–O2": 1.46}, "bader_charge_e": -0.86, "bader_charges_e": {"O1": -0.47, "O2": -0.4}, "work_function_eV": {"clean": 5.33, "with_it": 5.68}, "d_band_centre_of_the_bonded_atoms_when_clean_eV": -1.46, "moment_of_the_cell_μB": {"clean": 41.45, "with_it": 41.47}, "largest_move_of_a_slab_atom_Å": 0.11, "wavenumbers_cm-1": "114 192 294 396 460 642", "poses_and_their_eV_above_it_on_the_structures_mesh": [["O to 2 Ni; O to 1 Ni", 0.0], ["O to 1 Ni; O to 2 Ni", 0.0], ["O to 1 Ni (×2)", 0.27]], "structure_Å": "O1 0.00 0.00 1.53; O2 -0.01 -1.44 1.79; Ni(s) -1.24 0.22 0.09; Ni(s) 1.25 0.21 0.10; Ni(s) 0.01 -2.05 0.08"}, "run_times": ["a search for a fragment's poses with the learned potential PET-MAD (66 atoms): 457 s on 16 vCPUs (Intel Xeon).", "relaxations with a learned potential, and not DFT (66 atoms): 2 s on one shared H100.", "rev-vdW-DF2 relaxation of a slab, 4 runs (64 to 66 atoms): 78 to 303 s each on 16 vCPUs (AMD EPYC, Intel Xeon).", "rev-vdW-DF2 single point on a slab, with a search for lower electronic states, 3 runs (64 to 66 atoms): 79 to 441 s each on 16 vCPUs (AMD EPYC, Intel Xeon).", "r²SCAN+rVV10 single point on a slab, with a search for lower electronic states, 2 runs (64 to 66 atoms): 303 to 430 s each on 16 vCPUs (AMD EPYC).", "optB88-vdW single point on a slab, with a search for lower electronic states, 2 runs (64 to 66 atoms): 140 to 478 s each on 16 vCPUs (AMD EPYC, Intel Xeon).", "RPBE single point on a slab, with a search for lower electronic states, 2 runs (64 to 66 atoms): 141 to 215 s each on 16 vCPUs (AMD EPYC, Intel Xeon).", "rev-vdW-DF2 force constants of an adsorbate by finite differences in the DFT code (66 atoms): 502 s on 16 vCPUs (Intel Xeon)."]}